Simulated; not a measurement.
{"formula": "Rb2LaUSe4", "space_group": "P2/m", "property": "refractive index and optical absorption", "method": {"name": "r²SCAN+rVV10 by independent particles, moved to HSE06's gap, without excitons, local fields, phonons or spin–orbit coupling", "program": "dft", "known_error": "In our test on PbTe, whose gap spin–orbit coupling nearly closes, this method falsely made it a solar cell of 28% efficiency."}, "notes": ["Spin–orbit coupling, which is left out, splits a partly filled f shell, and may change the gap and this spectrum markedly.", "The onsets share the error of HSE06's gap. We have no test on such magnets, and in our tests on four magnetic dioxides of actinides HSE06 missed the measured gap by 0.3 eV on average.", "The remaining notes are on the crystal's structure and ground state.", "A partly filled 5f shell has several states in r²SCAN, and a calculation can end in one that is up to 0.1 eV per atom above the lowest, with another gap and another ranking of the magnetic orders.", "The ground state's moments on uranium are the spins alone, without the orbital moments that spin–orbit coupling brings. The real moments on uranium, and their order, may be quite different, or they may vanish.", "r²SCAN puts the filled 5f levels of uranium too high and the empty ones too low, so the real gap may be much wider than r²SCAN's.", "r²SCAN+rVV10 can choose the wrong magnetic order, or give one to a crystal that really has none."], "values": {"refractive_index_at_long_wavelengths": 2.41, "electronic_permittivity": 5.86, "refractive_index_at_589_nm": 2.08, "refractive_index_at_589_nm_by_polarisation": {"along b": 1.95, "along a": 2.06, "perpendicular to the ab plane": 2.21}, "birefringence_at_long_wavelengths": 0.379, "birefringence_at_589_nm": 0.261, "abbe_number": null, "onset_of_direct_absorption_at_1_per_μm_eV": 1.18, "onset_above_band_gap_eV": 0.03, "onset_of_direct_absorption_at_10_per_μm_eV": 3.79, "direct_absorption_at_589_nm_per_μm": 5.8, "efficiency_of_an_ideal_solar_cell_0.5_μm_thick_by_direct_absorption_percent": 31.8}, "structure": {"cell": {"a": 7.608, "b": 4.389, "c": 8.283, "beta": 107.78}, "sites": [["Rb", "1a", 0, 0, 0], ["Rb", "1e", 0.5, 0.5, 0], ["La", "1f", 0, 0.5, 0.5], ["U", "1g", 0.5, 0, 0.5], ["Se", "2m", 0.2398, 0, 0.7042], ["Se", "2n", 0.2699, 0.5, 0.2972]], "relaxed_in": "r²SCAN+rVV10", "starting_structure": "a calculated one from the Alexandria database"}, "ground_state": {"method": "r²SCAN+rVV10", "program": "dft", "energy_above_hull_meV_per_atom": 1, "magnetic_order": "antiferromagnetic"}, "notes_on_the_results": {"notes": ["Spin–orbit coupling may take much of r²SCAN+rVV10's gap, so this spectrum, which lacks it, may be far from the real one.", "Every transition is moved up by 0.73 eV, which makes the least direct gap 1.15 eV, as in HSE06. That is also its band gap. The spectrum's run in the DFT code moved the transitions up by 0.57 eV, and our own script moved them from there to HSE06's direct gap, keeping their dipoles and finding the change in ε₁ by the Kramers–Kronig relation.", "The transition across r²SCAN+rVV10's least direct gap is weak: its Kane energy 2|p|²/m is 0.02 eV, as a mean over polarisations. The first transition at that point whose mean Kane energy is 1 eV or more lies 2.50 eV higher.", "Some polarisation reaches 1 per μm at 1.16 eV, and at 1.35 eV all of them do, a spread of 0.19 eV. The first polarisation lies at 5° from a and the last perpendicular to the ab plane, 83° apart.", "Up to 8 eV, the mean ε₂, smoothed by 0.1 eV, has peaks of 3.1 at 1.4 eV, 1.2 at 2.4 eV, 6.1 at 5.1 eV and 7.1 at 7.2 eV.", "Light of 589 nm lies above the direct gap, so the index there is the real part of a complex one, which we haven't tested and which can change fast with the wavelength. The mean index doesn't rise from 656 nm to 486, where it is 2.22 and 2.14, so it has no Abbe number.", "The mean indices, the absorption, its onsets and the efficiency are from n and k averaged over the three principal polarisations, whose permittivities are the eigenvalues of the complex tensor. The electronic permittivity is the mean of those eigenvalues in the static limit, and so needn't be the mean index squared. At 589 nm the three polarisations have indices of 1.95, 2.06 and 2.21, and coefficients 4πk/λ of 8.5, 7.2 and 1.5 per μm. The onsets that are given for single polarisations are for linear ones, which needn't be these. Where the polarisations differ much, a real film or powder can be far from their mean, depending on its grains' size and orientation.", "Sunlight (AM1.5G) offers 42.4 mA/cm² above the band gap of 1.15 eV, of which a film 500 nm thick on a mirror, with no reflection at its front, absorbs 40.3. With only the radiative loss of a perfect absorber with that gap, a film's efficiency would be 31.8%. That is as uncertain as the absorption near the edge.", "The shift exceeds the gap that it corrects, so the strength of the absorption near the edge is uncertain. Where that absorption is strong, the index is uncertain too, even at long wavelengths. In a magnet one shift for all transitions is crude, and those within an ion's own shell, which colour many such crystals, are missing. With uranium, spin–orbit coupling could lower the edge by anything from almost nothing to about 1.2 eV, and no value from this spectrum is corrected for that. If p, d or f levels of uranium form a band edge, spin–orbit coupling mixes them, which can brighten a weak or forbidden transition, though not one that parity forbids, and can shrink the spread between polarisations. r²SCAN+rVV10 misplaces the f levels of La and uranium, so the transitions from or to them are unreliable.", "The HSE06 gap to which the spectrum is moved is itself unsure. Another state of the electrons lies only 0.8 meV per atom above the one that is taken, and has a gap of about 1.0 eV, so the shift hangs on a very small difference in energy."]}, "run_times": {"this_property": ["HSE06 single point with band energies (16 atoms, 18 k-points, bands at 7 k-points, spin-polarised): 29 min on 16 vCPUs (Intel Xeon).", "HSE06 single point with band energies (16 atoms, 18 k-points, bands at 7 k-points, spin-polarised): 6.4 min on 32 vCPUs (AMD EPYC).", "PBEsol+U single point, 2 runs (16 atoms, 6 k-points, spin-polarised): 18 to 67 s each on 4 vCPUs (Intel Xeon).", "PBEsol+U search for the lowest filling of the orbitals (16 atoms, 6 k-points, spin-polarised, light settings): 8.6 min on 4 vCPUs (Intel Xeon).", "r²SCAN+rVV10 single point with independent-particle optics (16 atoms, 80 k-points, 139 empty bands, k·p interpolation between the k-points, spin-polarised): 29 min on 32 vCPUs (Intel Xeon).", "r²SCAN+rVV10 single point with independent-particle optics (16 atoms, 80 k-points, 1 k-point for the optics, 70 empty bands, spin-polarised): 5.3 min on 16 vCPUs (AMD EPYC).", "Together these used 29 vCPU-hours.", "Of these, the runs added for an absorption spectrum (methods run: r²SCAN+rVV10) used 17 vCPU-hours.", "A calculation may also rest on runs that weren't added for it."]}}